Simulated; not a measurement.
{"formula": "ZnGa2AlAs4", "space_group": "I-42m", "property": "Bader charges", "method": {"name": "r²SCAN, with Bader's analysis of the density", "program": "our DFT code", "known_error": "In our tests on over 100 crystals, our DFT code's and VASP's mean charges of an element differed by 0.01 e in the median, and by about 0.3 e at most, in perchlorates, where our DFT code's match a calculation with all the electrons."}, "notes": ["A Bader charge is not an oxidation state: in a salt it's usually smaller, and in an alloy it also counts how the atoms share the space.", "Our own script averages the atoms' charges, and gives any maximum of the density on a bond between two like atoms of a non-metal or metalloid to those atoms.", "Electrons between the atoms, as in an electride, count as an atom's unless the density has a maximum there."], "structure": {"cell": {"a": 5.652, "c": 11.344}, "sites": [["Zn", "2a", 0, 0, 0], ["Ga", "4d", 0, 0.5, 0.25], ["Al", "2b", 0, 0, 0.5], ["As", "8i", 0.2488, 0.2488, 0.1245]], "relaxed_in": "r²SCAN", "starting_structure": "a calculated one from the Alexandria database"}, "values": {"mean_charges_e": {"Zn": 0.55, "Ga": 0.74, "Al": 2.03, "As": -1.02}, "mean_basin_volumes_Å3": {"Zn": 15.9, "Ga": 16.8, "Al": 7.7, "As": 31.0}}, "ground_state": {"method": "r²SCAN", "program": "our DFT code", "energy_above_hull_meV_per_atom": 64, "magnetic_order": "none"}, "run_times": {"this_property": ["Our DFT code, r²SCAN single point with Bader charges (8 atoms, 600 k-points): 28 s on 4 vCPUs (AMD EPYC)."]}}